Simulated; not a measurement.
{"formula": "C10H12N2O10Zn2", "space_group": "P2_1/c", "property": "spin–orbit splittings at the band edges", "method": {"name": "r²SCAN with spin–orbit coupling", "program": "dft", "known_error": "In our tests on 11 semiconductors with no atom heavier than tellurium, r²SCAN's split-off energies were typically 5% under the measured ones (in Carrier and Wei, arXiv:cond-mat/0403409), while its gaps are usually too narrow, and its spin splittings have had only one test against measurement (Sakano et al., arXiv:1205.3005)."}, "notes": ["The bands, and so the gap, were made self-consistent with spin–orbit coupling, with no atom moved.", "The crystal has an inversion, which with time reversal keeps every level twofold, so no band's spins are split.", "Coordinates of k are in the reciprocal axes of the conventional cell.", "The remaining notes are on the crystal's structure and ground state.", "The gap in r²SCAN+rVV10 is typically 20 to 30% too narrow, by our tests."], "caution": "The crystal's structure or ground state is in some doubt; see the notes after the results.", "values": {"r²SCAN_gap_without_the_coupling_eV": 3.01, "r²SCAN_gap_with_the_coupling_eV": 3.0, "valence_top_at": "Γ", "conduction_bottom_at": "near k = (0.08, 0, −0.5)", "valence_spin_splitting_meV": 0, "valence_spin_splitting_coefficient_α_eV_Å": 0, "conduction_spin_splitting_meV": 0, "conduction_spin_splitting_coefficient_α_eV_Å": 0}, "structure": {"cell": {"a": 6.764, "b": 13.719, "c": 9.846, "beta": 131.08}, "sites": [["N", "4e", 0.1075, 0.0682, 0.4594], ["H", "4e", 0.0219, 0.5336, 0.6025], ["H", "4e", 0.2202, 0.0859, 0.8986], ["H", "4e", 0.2699, 0.6215, 0.2316], ["H", "4e", 0.4636, 0.4982, 0.1583], ["H", "4e", 0.3355, 0.7071, 0.4845], ["H", "4e", 0.4515, 0.2109, 0.7994], ["Zn", "4e", 0.284, 0.1852, 0.4129], ["C", "4e", 0.0659, 0.1014, 0.9034], ["C", "4e", 0.1489, 0.5668, 0.1281], ["C", "4e", 0.1381, 0.6616, 0.7633], ["C", "4e", 0.1992, 0.1552, 0.0788], ["C", "4e", 0.2565, 0.4988, 0.088], ["O", "4e", 0.078, 0.7463, 0.7774], ["O", "4e", 0.2001, 0.1159, 0.1946], ["O", "4e", 0.3101, 0.2357, 0.1032], ["O", "4e", 0.3575, 0.6225, 0.8819], ["O", "4e", 0.4819, 0.1921, 0.9084]], "relaxed_in": "r²SCAN+rVV10", "starting_structure": "a measured one from the Crystallography Open Database"}, "ground_state": {"method": "r²SCAN+rVV10", "program": "dft", "energy_above_hull_meV_per_atom": 145, "magnetic_order": "none"}, "notes_on_the_results": {"notes": ["Without the coupling, neither edge is a threefold level that lies clear of the other bands, so no split-off energy is given.", "The remaining notes are on the crystal's structure and ground state.", "Its volume ends 6% smaller than in the measured structure from which it began."]}, "run_times": {"this_property": ["r²SCAN single point, 2 runs (72 atoms): 9 s (18 k-points) and 15 s (60 k-points) on 16 vCPUs (AMD EPYC).", "r²SCAN single point with band energies, 3 runs (72 atoms, 18 k-points): from 13 s (bands at 18 k-points) to 27 s (bands at 47 k-points) on 16 vCPUs (AMD EPYC), summing to 56 s.", "r²SCAN+SOC single point with band energies (72 atoms, 18 k-points, with a search for the band edges over many further k-points): 38 s on 16 vCPUs (AMD EPYC).", "Together these used 31 vCPU-minutes."]}}